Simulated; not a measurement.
{"formula": "Zr2RuPt5", "space_group": "Pbam", "property": "optical response and colour of a metal", "method": {"name": "r²SCAN", "program": "dft", "known_error": "In our tests on 21 metals, its reflectance near 633 nm missed the measured one by 4 percentage points in the median, but by 19 to 28 in copper, TiN and AuAl₂, and in an earlier test by 38 in VN."}, "notes": ["The spectrum is that of independent particles, without local fields or spin–orbit coupling. The free electrons' damping isn't calculated, but taken as 0.1 eV. The transitions between bands are smeared by 0.1 eV, and their lifetimes, which would smooth peaks and dips, are left out.", "A reflectance is a flat surface's at normal incidence, and the colour is that of its mirror reflection in daylight. They and ε are means over polarisations. The film is free-standing and has that mean ε, and the sunlight is AM1.5G. The sphere is far smaller than the wavelength, and a value for a range is a mean over photon energy.", "The lowest plasmon is taken as the first energy at which ε₁ rises through zero with an ε₂ under 2, or under 5 if that zero is sharp. The strongest peak of energy loss can lie far higher. Over 8 eV ε₁ often grazes zero, so the plasmon can be many eV wide, and another zero could have counted. Its energy hasn't been tested against measurement."], "values": {"unscreened_plasma_energy_of_free_electrons_eV": 3.63, "least_unscreened_plasma_energy_over_polarisations_eV": 3.46, "polarisation_of_plasmon_and_onset": "along a", "lowest_plasmon_eV": 13.03, "interband_onset_eV": null, "reflectance_percent": {"450 nm": 58, "550 nm": 55, "633 nm": 53, "650 nm": 53}, "permittivity_at_633_nm": {"ε1": 16, "ε2": 26}, "interband_ε2": {"0.5 eV": 40, "0.75 eV": 36, "1 eV": 26, "1.25 eV": 19, "1.5 eV": 23, "2 eV": 26, "3 eV": 32, "5 eV": 11}, "colour_CIELAB": {"L*": 79, "a*": 0, "b*": -2, "C*": 2}, "sunlight_absorbed_by_an_opaque_piece_percent": 44, "daylight_through_a_10_nm_film_percent": 15, "width_of_hyperbolic_range_eV": 0.0, "absorption_of_a_small_sphere_in_water_um2_per_um3": {"400 to 700 nm": 7.1, "700 to 1350 nm": 4.0}, "mean_interband_ε2_from_800_to_2500_nm": 27}, "structure": {"cell": {"a": 5.681, "b": 11.371, "c": 3.969}, "sites": [["Zr", "4g", 0.2387, 0.1212, 0], ["Ru", "2b", 0, 0, 0.5], ["Pt", "2d", 0, 0.5, 0.5], ["Pt", "4g", 0.2476, 0.3764, 0], ["Pt", "4h", 0.0072, 0.7508, 0.5]], "relaxed_in": "r²SCAN", "starting_structure": "a guess, made by putting other elements into another crystal's structure, and relaxing or resizing it with learned potentials"}, "ground_state": {"method": "r²SCAN", "program": "dft", "energy_above_hull_meV_per_atom": 6, "magnetic_order": "none"}, "notes_on_the_results": {"notes": ["The free electrons' plasma energy is 3.63 eV (3.9 along a, 3.6 along b and 3.5 along c). The plasmon is given for light polarised along a, where the crystal conducts best. That polarisation's ε₁ first rises through zero at 0.66 eV, but with an ε₂ of 41 that is too damped to count as a plasmon. The lowest zero that is sharp, or has little loss, is the plasmon at 13.03 eV.", "Up to 8 eV, the mean ε₂ of the transitions between bands has a local peak of 33 at 3.1 eV. For light polarised along a, the ε₂ of the transitions between bands is already over 1 at 0.3 eV, the lowest energy that is looked at, so no onset is given. A clear window, in which it stays under 1 just above the plasmon, is looked for only where the plasmon lies under 5 eV.", "At 633 nm, depending on the polarisation, it reflects 53% along a, 54% along b and 52% along c, a contrast of 2 points.", "Between 0.5 and 5 eV, a small sphere of it in water absorbs with its most prominent peak at 1.20 eV, where its cross-section for each volume is 4.3 μm² per μm³ and ε is 3.5 + 25i for the polarisation that absorbs most. By 5 eV that cross-section has risen further, to 43. The sphere's plasmon needs ε₁ near −3.5 and a small ε₂.", "From 0.66 eV to 0.96 eV, ε₁ is negative for one polarisation and positive for another. But to count as hyperbolic it has to be larger in size than ε₂ in both, and no such range is 0.05 eV wide. Within that stretch it comes nearest at 0.78 eV, where ε is 5.0 + 43i along a, −3.0 + 43i along b and −11 + 28i along c."]}, "run_times": {"this_property": ["r²SCAN single point with independent-particle optics (16 atoms, 240 k-points, 120-point k-mesh for the optics, 289 bands, k·p interpolation between the k-points): 7.3 min on 4 vCPUs (Intel Xeon)."]}}